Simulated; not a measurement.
{"formula": "NaTm(SO4)2", "space_group": "P2_1/m", "property": "electric field gradients and quadrupole couplings", "method": {"name": "r²SCAN", "program": "our DFT code", "known_error": "In our tests on 74 crystals, 83 quadrupole couplings of various elements lay typically 10% from the measured ones, and within 25% four times in five, though small ones can be far off."}, "notes": ["The gradients are for atoms at rest. Vzz is the tensor's principal value of largest size. A coupling is the size of eQVzz/h, for the isotope's tabulated quadrupole moment Q (Stone, IAEA, INDC(NDS)-0833, 2021). A site's number counts its element's sites in the structure's order.", "Any hyperfine field from the 4f moments of Tm is left out.", "The remaining notes are on the crystal's structure and ground state.", "Tm is calculated as trivalent, with its 4f electrons held in the core, so their moment and levels are left out. Its PAW file is pslibrary's, regenerated with an added f projector that was set by agreement with VASP.", "Tm's empty 4f level may really lie below the conduction band, and narrow the gap.", "The gap in r²SCAN is usually too narrow, unless a real 4f level lies inside it."], "caution": "Some of these results are doubtful; see the notes after them.", "values": {"sites": {"Na": {"Vzz_1e21_V_per_m2": -1.45, "asymmetry": 0.84, "Vzz_axis": "along b (towards a neighbouring O)", "isotope": "23Na", "quadrupole_coupling_size_MHz": 3.64, "highest_NQR_line_MHz": 2.02}, "Tm": {"Vzz_1e21_V_per_m2": null}, "S1": {"Vzz_1e21_V_per_m2": 1.32, "asymmetry": 0.01, "isotope": "33S", "quadrupole_coupling_size_MHz": 2.22, "highest_NQR_line_MHz": 1.11}, "S2": {"Vzz_1e21_V_per_m2": -2.52, "asymmetry": 0.08, "isotope": "33S", "quadrupole_coupling_size_MHz": 4.22, "highest_NQR_line_MHz": 2.11}, "O1": {"Vzz_1e21_V_per_m2": 13.3, "asymmetry": 0.18, "isotope": "17O", "quadrupole_coupling_size_MHz": 8.21, "highest_NQR_line_MHz": 2.45}, "O2": {"Vzz_1e21_V_per_m2": 13.3, "asymmetry": 0.09, "isotope": "17O", "quadrupole_coupling_size_MHz": 8.24, "highest_NQR_line_MHz": 2.47}, "O3": {"Vzz_1e21_V_per_m2": 12.6, "asymmetry": 0.0, "isotope": "17O", "quadrupole_coupling_size_MHz": 7.78, "highest_NQR_line_MHz": 2.33}, "O4": {"Vzz_1e21_V_per_m2": 13.4, "asymmetry": 0.28, "isotope": "17O", "quadrupole_coupling_size_MHz": 8.3, "highest_NQR_line_MHz": 2.45}, "O5": {"Vzz_1e21_V_per_m2": 13.0, "asymmetry": 0.19, "isotope": "17O", "quadrupole_coupling_size_MHz": 8.05, "highest_NQR_line_MHz": 2.4}, "O6": {"Vzz_1e21_V_per_m2": 14.0, "asymmetry": 0.03, "isotope": "17O", "quadrupole_coupling_size_MHz": 8.64, "highest_NQR_line_MHz": 2.59}}}, "structure": {"cell": {"a": 4.629, "b": 6.806, "c": 9.547, "beta": 97.4}, "sites": [["Na", "2e", 0.1234, 0.25, 0.3499], ["Tm", "2e", 0.1455, 0.25, 0.8215], ["S", "2e", 0.6367, 0.25, 0.0719], ["S", "2e", 0.6604, 0.25, 0.5938], ["O", "2e", 0.3153, 0.25, 0.0606], ["O", "2e", 0.3544, 0.25, 0.625], ["O", "2e", 0.6632, 0.25, 0.4423], ["O", "2e", 0.7056, 0.25, 0.9228], ["O", "4f", 0.1823, 0.5787, 0.3349], ["O", "4f", 0.24, 0.5749, 0.8527]], "relaxed_in": "r²SCAN", "starting_structure": "a calculated one from the Materials Project"}, "ground_state": {"method": "r²SCAN", "program": "our DFT code", "energy_above_hull_meV_per_atom": 0, "magnetic_order_without_4f_moments": "none"}, "notes_on_the_results": {"notes": ["In 10²¹ V/m², Vzz comes out as +12.7 (asymmetry 0.77) at Tm. That isn't given as a value, since the 4f electrons are frozen as a round shell, which leaves out their own gradient.", "Where the asymmetry is near 1, Vzz's sign and axis say little.", "The remaining notes are on the crystal's structure and ground state.", "An estimate puts this formula's other structure higher. It rests on a stored DFT result in VASP's r²SCAN, shifted by a fit to the scale of our DFT code's r²SCAN. Only the shift depends on a structure that a learned potential relaxed."]}, "run_times": {"this_property": ["Our DFT code, r²SCAN single point with electric field gradients (24 atoms, 126 k-points): 10 s on 16 vCPUs (AMD EPYC)."]}}